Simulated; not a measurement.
{"fragment": "NiCp(NO)", "formula": "NiC5H5NO", "covered_by": "Ni*, 9 in the cell, or 7.8 a nm²", "abbreviations": {"Cp": "cyclopentadienyl, C5H5"}, "face": "NiSi(111)", "about": "Part of a network of reactions for the thermal atomic layer deposition of NiSi on itself. The slab was cut from the crystal at rev-vdW-DF2's lattice (a = 5.156, b = 3.364, c = 5.600 Å), and is 8.2 Å thick, with its lowest 57% of atoms held and Ni and Si outermost. In rev-vdW-DF2 it had the lowest surface energy, by only 1 to 3%, of 39 endings of 9 low-index faces that aren't polar, each in its smallest cell, at chemical potentials midway between those of the film's equilibria with its two neighbouring solids. In rev-vdW-DF2's tests of this slab with Cl, CO and an adatom, a finer k-mesh than the energies' moved an energy of adsorption by up to 0.01 eV (0.8%), a wider cell (where the site was the same) by 0.009 eV (0.7%), and more held layers by 0.03 eV (2.3%), where the percentages are of those energies' mean size.", "method": "Plane-wave PAW DFT in our DFT code. rev-vdW-DF2 made the structures and vibrations, from starts that learned potentials proposed, and r²SCAN+rVV10, optB88-vdW and RPBE are single points on those structures. optB88-vdW is close kin to rev-vdW-DF2, so their agreement shows little. RPBE has no dispersion, so it binds large fragments too weakly, to the slab and to each other. A star marks what is adsorbed. Energies are electronic, with no zero-point energy unless they say so. PET-MAD ran with D3 dispersion. The slab is Ni42Si48, with its lowest 51 atoms held, in a cell of 1.16 nm² by 25 Å, with a dipole correction. Its k-mesh is 2×2 shifted for structures and 3×3 shifted for energies, which are extrapolated from a Gaussian smearing of 0.2 eV. Each energy had a search for lower electronic states. rev-vdW-DF2's also tested for a magnet, and the other methods have spin only where it found one. But r²SCAN+rVV10, which favours magnets, was tried with spin on this layer in any case. In a bond or a structure the slab's atoms are marked (s) and the layer's (l), and z is from the slab's highest atom under the layer alone. Atoms count as bonded within 1.22 times the sum of their covalent radii plus 0.1 Å, and hollows of different stacking aren't told apart. Wavenumbers are with the slab held still, so by the reduced mass the stretch of a bond to one of its atoms is too low, by up to about half where that atom is much the lighter. The layer is held still too, so the stretch of a heavy atom's bond to one of its light atoms can be several times too low. The layer serves as the surface. Its atoms stay near their places in the lowest arrangement found in which all touch the slab, and none of the slab's moves by over about 1.8 Å. Each energy is taken against that layer alone. Whatever the equation names is added to the whole layer. Whether such a layer would form, or last at a process's temperature, isn't tested here.", "the_layer_alone_in_rev-vdW-DF2": {"copies_by_their_bonds": {"Ni to 1 Ni and 3 Si": 6, "Ni to 2 Ni and 3 Si": 3}, "contacts_of_bonding_length_between_copies": {"Ni–Ni": 9}}, "known_errors": ["Against 9 binding energies of H, O and small molecules on Ru, Rh and Ir, derived from measurements, the mean absolute error was 0.33 eV (29% of the mean size) in rev-vdW-DF2, 0.49 (43%) in r²SCAN+rVV10, 0.33 (29%) in optB88-vdW and 0.29 (25%) in RPBE. In rev-vdW-DF2, all of them were too strong. RPBE's error is mostly that of NH₃ and two alkanes, which it binds too weakly or not at all. In rev-vdW-DF2, 7 differences between them of over 0.2 eV (0.61 on average) were 25% off, and 100% had the right sign. So rev-vdW-DF2 missed our pass mark (0.2 eV and 25%, with differences under 50% off and 85% right in sign). Trends between faces are barely tested. No measured case had a halogen, a precursor or a large ligand, or was on Mo or a compound.", "In all 26 whole reactions that were checked against tabulated enthalpies (of metal halides, carbonyls and RuO₄), all four methods put the way from the gaseous precursor to the film too far uphill, by a mean 1.6 to 1.9 eV a molecule (47% to 57% of the mean size). Their spread doesn't show this error, and how it's shared among the steps is unknown.", "That check is of clean faces. Among spectators only two values were checked, water's binding among O on Ru and CO's barrier to burning among O on Rh (with 0.44 of a layer, against the measured 0.5), and the mean absolute error was 0.18 eV (20% of the mean size) in rev-vdW-DF2, 0.33 (37%) in r²SCAN+rVV10, 0.18 (21%) in optB88-vdW and 0.27 (30%) in RPBE. These are too few for a pass.", "A lower arrangement may exist. A fragment that is no step's reactant has seldom had such a start.", "Of 161 random states and tops on covered faces, a search twice as long from another seed found one lower by over 0.1 eV for 29 (18%), by 1.12 eV at most, and only a higher one for 25. It found one for 1 of the 2 that had none.", "In 14 random cases with no spin in the narrower cells, VASP's r²SCAN+rVV10 gave the saddles' heights over their two ends within 0.008 eV of this program's on average (1.0% of their mean size), and 0.04 eV at worst."], "search": "The learned potential PET-MAD relaxed 112 starts, and then 96 changes to the lowest. The starts brought the free molecule down onto the layer, so a lower form may lie behind a barrier. Another learned potential relaxed the lowest again, with more starts. DFT relaxed 5 of the proposed structures.", "reaction": "NiCp(NO)(g) → NiCp(NO)*", "its_energy_eV": {"covered": {"rev-vdW-DF2": -3.26, "r²SCAN+rVV10": -3.82, "optB88-vdW": -3.21, "RPBE": -1.5, "range": "2.32 eV, 79% of their mean size (0.61 eV without RPBE)", "signs": "agree"}, "clean": {"rev-vdW-DF2": -2.77, "r²SCAN+rVV10": -3.27, "optB88-vdW": -2.86, "RPBE": -1.33}}, "rise_from_the_clean_face_eV": {"rev-vdW-DF2": -0.5, "r²SCAN+rVV10": -0.56, "optB88-vdW": -0.36, "RPBE": -0.18, "range": "0.38 eV, 95% of their mean size (0.20 eV without RPBE)", "signs": "agree"}, "in_rev-vdW-DF2": {"bonded": "Ni to 4 Ni and 2 Si; C to 1 Ni (×3); N to 2 Ni", "bonded_on_the_clean_face": "Ni to 1 Ni and 2 Si; N to 2 Si; O to 1 Si", "bonds_to_the_slab_Å": {"Ni1–Si(s)": [2.25, 2.6], "Ni1–Ni(l)": [2.51, 2.59, 2.73], "Ni1–Ni(s)": [2.6], "C6–Ni(l)": [2.26], "C8–Ni(l)": [2.13], "C10–Ni(l)": [2.03], "N12–Ni(l)": [1.89, 1.92]}, "own_bonds_Å": {"Ni1–C2": 2.1, "Ni1–C4": 2.15, "C2–C4": 1.43, "C4–C6": 1.46, "C6–C8": 1.43, "C2–C10": 1.45, "C8–C10": 1.46, "Ni1–N12": 1.9, "N12–O13": 1.22}, "bader_charge_e": -0.64, "bader_charges_e": {"Ni1": 0.25, "C2": -0.12, "C4": -0.11, "C6": -0.11, "C8": -0.13, "C10": -0.13, "N12": -0.19, "O13": -0.41}, "work_function_eV": {"the_layer_alone": 4.85, "with_it": 4.61}, "wavenumbers_cm-1": "61 76 94 119 134 140 149 213 223 324 334 341 379 433 567 584 669 723 738 769 774 836 838 946 963 1002 1029 1036 1222 1280 1289 1348 1375 1455 3031 3081 3090 3099 3112", "structure_Å": "Ni1 0.00 0.00 1.45; C2 -1.22 -0.12 3.16; H3 -0.59 -0.82 3.71; C4 -0.93 1.26 2.93; H5 -0.05 1.80 3.28; C6 -2.19 1.93 2.62; H7 -2.33 3.01 2.76; C8 -3.23 0.95 2.64; H9 -4.30 1.16 2.76; C10 -2.63 -0.34 2.92; H11 -3.19 -1.17 3.38; N12 1.76 -0.31 2.10; O13 2.15 -0.31 3.26; Si(s) 1.08 -0.07 -0.92; Ni(s) -0.68 -1.63 -0.46; Si(s) -1.28 0.73 -0.25; Ni(l) 2.20 1.01 0.78; Ni(l) 1.98 -1.45 0.62; Ni(l) -2.58 -0.74 0.93; Ni(l) -3.20 1.63 0.62"}, "notes": ["NiCp(NO)* is bound differently on the clean face (Ni to 1 Ni and 2 Si; N to 2 Si; O to 1 Si), so the two faces' values are of unlike states."], "run_times": ["a search for a fragment's layers with the learned potential PET-MAD (117 atoms): 2,787 s on 16 vCPUs (AMD EPYC).", "anneals by molecular dynamics, and relaxations with a learned potential, and not DFT (99 atoms): 106 s on one shared H100.", "relaxations with a learned potential, and not DFT, 2 runs (99 to 112 atoms): 1 to 23 s each on one shared H100.", "rev-vdW-DF2 relaxation of a slab in our DFT code, 10 runs (99 to 112 atoms): 80 to 653 s each on 16 vCPUs (AMD EPYC, Intel Xeon).", "rev-vdW-DF2 single point on a slab in our DFT code, with a search for lower electronic states, 3 runs (99 to 112 atoms): 52 to 817 s each on 16 vCPUs (AMD EPYC, Intel Xeon).", "a search for a fragment's poses with the learned potential PET-MAD (112 atoms): 1,293 s on 16 vCPUs (Intel Xeon).", "r²SCAN+rVV10 single point on a slab in our DFT code, with a search for lower electronic states, 3 runs (99 to 112 atoms): 136 to 349 s each on 16 vCPUs (AMD EPYC, Intel Xeon).", "optB88-vdW single point on a slab in our DFT code, with a search for lower electronic states, 2 runs (99 to 112 atoms): 61 to 96 s each on 16 vCPUs (AMD EPYC, Intel Xeon).", "RPBE single point on a slab in our DFT code, with a search for lower electronic states, 2 runs (99 to 112 atoms): 62 to 71 s each on 16 vCPUs (AMD EPYC, Intel Xeon).", "rev-vdW-DF2 force constants of an adsorbate by finite differences in our DFT code, 3 runs (112 atoms): 578 to 1,567 s each on 16 vCPUs (AMD EPYC, Intel Xeon).", "r²SCAN+rVV10 single point on a slab in our DFT code, with a search for lower electronic states (112 atoms): 319 s on 32 vCPUs (AMD EPYC)."]}